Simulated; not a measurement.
{"formula": "BaSr6Ca2", "space_group": "C2/m", "property": "electric field gradients and quadrupole couplings", "method": {"name": "r²SCAN", "program": "dft", "known_error": "In our tests on 74 crystals, none a known magnet or with a U, 83 quadrupole couplings lay typically 10% from the measured ones, but small ones can be far off, and in four salts with nearly degenerate d orbitals Fe's Mössbauer splittings were mostly 1.6 to 3 times too large."}, "notes": ["The gradients are those of the magnetic state, whose order, uneven filling of the orbitals or slight distortion can give a site a gradient or an asymmetry that the structure's symmetry forbids."], "caution": "Some of these results are doubtful; see the notes after them.", "structure": {"cell": {"a": 7.347, "b": 12.728, "c": 10.516, "beta": 90.19}, "sites": [["Ba", "2a", 0, 0, 0], ["Sr", "4g", 0, 0.3356, 0], ["Sr", "8j", 0.1691, 0.1659, 0.662], ["Ca", "4i", 0.3374, 0, 0.338]], "relaxed_in": "r²SCAN", "starting_structure": "a calculated one from the Alexandria database"}, "values": {"sites": null}, "ground_state": {"method": "r²SCAN", "program": "dft", "energy_above_hull_meV_per_atom": 27, "magnetic_order": "ferromagnetic", "kind_of_order_is_decided_in_this_method": false}, "notes_on_the_results": {"notes": ["The gradients are for atoms at rest. Vzz is the tensor's principal value of largest size, in 10²¹ V/m², and η its asymmetry. C_Q is the size of eQVzz/h, for ¹³⁷Ba, which has spin 3/2 and Q = +236 mb (Stone, IAEA, INDC(NDS)-0833, 2021). A site's number counts its element's sites in the structure's order. None is given as a value, since a gradient at Ba didn't settle.", "The gradient at Ba didn't settle, since its Vzz of about −2.98 changes by 1.06 on a coarser mesh of k-points.", "Vzz at other sites: Sr1 −1.33, Sr2 +0.43 (with η = 0.88, so of unsure sign), Ca −0.14. Vzz at Sr2 and Ca is unsure, since it changes much with the k-points.", "At another element's site that isn't called unsure, a coarser mesh of k-points may change the gradient by up to a quarter, or by 0.04 × 10²¹ V/m² where it is small.", "The remaining notes are on the crystal's structure and ground state.", "The magnetic order is undecided, since no order with opposed spins was tried. DFT often gives a metal weak moments that the real one lacks, so this one's may not be real."]}, "run_times": {"this_property": ["r²SCAN single point with electric field gradients, 2 runs (9 atoms, spin-polarised): 10 min (968 k-points) and 15 min (375 k-points) on 16 vCPUs (AMD EPYC)."]}}